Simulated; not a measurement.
{"formula": "CsZn2MnI8", "space_group": "R-3", "property": "plasma frequency and Fermi velocity", "method": {"name": "r²SCAN+U+rVV10 (U = 1.7 eV on Mn)", "program": "The DFT code and BoltzTraP2 26.3.1", "known_error": "In our tests on 28 metals, its plasma frequencies missed the measured ones by 13% in the median and were mostly too high, most of all in the magnets Fe and FeSn, at 1.7 and 2.6 times the measured."}, "notes": ["BoltzTraP2 interpolated the bands from 222 irreducible k-points. The sums over the Fermi surface are at 300 K, without spin–orbit coupling. The plasma frequency is Drude's, unscreened. All electrons are taken to have one mean free path λ, which isn't calculated. Correlations that make electrons heavier are left out.", "These figures depend on the U, and this method can leave a real Mott insulator metallic.", "These are the figures of the magnetic order that is given, and can change much with that order.", "The remaining notes are on the crystal's structure and ground state.", "r²SCAN+U+rVV10 can choose the wrong magnetic order, or give one to a crystal that really has none."], "caution": "The crystal's structure or ground state is in some doubt; see the notes after the results.", "values": {"plasma_frequency_eV": 0.86, "rms_fermi_velocity_1e5_m_per_s": 1.13, "resistivity_times_mean_free_path_1e-16_ohm_m2": 85.6, "lowest_plasma_frequency_eV": 0.51, "highest_plasma_frequency_eV": 1.0, "resistivity_times_mean_free_path_along_best_axis_1e-16_ohm_m2": 68.7, "resistivity_times_mean_free_path_along_worst_axis_1e-16_ohm_m2": 169, "spin_polarisation_of_current_percent": 85}, "structure": {"cell": {"a": 7.102, "c": 30.683}, "sites": [["Cs", "3a", 0, 0, 0], ["Zn", "6c", 0, 0, 0.2476], ["Mn", "3b", 0, 0, 0.5], ["I", "6c", 0, 0, 0.3318], ["I", "18f", -0.0054, 0.3482, 0.2218]], "relaxed_in": "r²SCAN+U+rVV10 (U = 1.7 eV on Mn)", "starting_structure": "a calculated one from the Alexandria database"}, "ground_state": {"method": "r²SCAN+U+rVV10", "program": "dft", "energy_above_hull_meV_per_atom": 72, "magnetic_order": "ferromagnetic"}, "notes_on_the_results": {"notes": ["The plasma frequency is 1.00 eV in the ab plane and 0.51 along c, with a root mean square of 0.86.", "The resistivity times λ is 68.7 × 10⁻¹⁶ Ω m² in the ab plane and 169 along c, with a harmonic mean of 85.6.", "The mean plasma frequency is 0.83 eV for the majority spin and 0.24 eV for the minority spin, which add in squares. In these sums the two spins have 0.77 and 0.07 states per eV and atom, with root-mean-square velocities of 1.13 and 1.06 × 10⁵ m/s. With one relaxation time, the current's spin polarisation is 85%, in favour of the majority spin.", "The remaining notes are on the crystal's structure and ground state.", "The crystal's relaxation moved far from the starting structure.", "The ground state's Fermi level lies about 0.1 eV below a gap of about 2.9 eV, with 1 hole between them for every 12 atoms.", "The crystal comes out as a metal with its U, which suits insulators: a U favours moments, and an order of charges or orbitals that would open a gap can be missed."]}, "run_times": {"this_property": ["r²SCAN+U+rVV10 single point with band energies, 5 runs (12 atoms, 196 k-points, spin-polarised): from 43 s (bands at 86 k-points) to 2.3 min (bands at 320 k-points) on 16 vCPUs (Intel Xeon), summing to 7.0 min.", "BoltzTraP2, band interpolation and Boltzmann transport, 3 runs (12 atoms, 12 bands): from 3 s (35 irreducible k-points) to 5 s (222 irreducible k-points) on 4 vCPUs (AMD EPYC), summing to 13 s.", "Together these used 1.9 vCPU-hours."]}}